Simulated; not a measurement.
{"title": "On α-AlF₃(11-20), one Al atom takes 2 NMe₂ in exchange for the surface's halide", "sort": "ligand exchange", "process": "A model of a step in thermal atomic layer etching. Materials and reagents are varied systematically, so this pair needn't be a known or workable etch.", "surface": "α-AlF₃(11-20). The reacting atom is one of the top Al atoms, chosen for its low coordination. It starts with 5 F as neighbours, of which 1 F is terminal.", "notation": "Each energy is that of its equation's right side less the left, so it's negative where energy is released. What isn't in square brackets is a gas. NMe₂ is dimethylamide.", "series": [{"series": "On fluorides and fluorinated surfaces, a metal atom takes 2 NMe₂ in exchange for the surface's halide", "what_changes": "the surface", "here": "α-AlF₃(11-20)"}, {"series": "On surfaces of AlF₃, a metal atom takes 2 NMe₂ in exchange for the surface's halide", "what_changes": "the face or the site", "here": "α-AlF₃(11-20)"}, {"series": "On α-AlF₃(11-20), one Al atom takes 2 of an anionic ligand in exchange for the surface's halide", "what_changes": "the ligand", "here": "NMe₂"}, {"series": "On α-AlF₃(11-20), one Al atom takes one NMe₂ after another", "what_changes": "their number", "here": 2}], "method": {"slab": "The slab was cut from the crystal, at r²SCAN+rVV10's lattice, as a stoichiometric and nonpolar one whose ending the learned potential PET-MAD chose. Both its sides were relaxed in r²SCAN+rVV10 before its lowest atoms were held. For this record DFT relaxed all but the 20 held atoms of the slab's 128 (Al₃₂F₉₆), in a periodic cell of 11.85 by 12.49 Å at 69° (1.39 nm²) that is 30 Å high.", "dft": "Plane-wave PAW DFT in our DFT code, with a cutoff of 570 eV (around which the plane waves fade out), the Γ point alone, Gaussian smearing of 0.02 eV and a dipole correction. Each gas is one molecule in a box, at the same cutoff. Structures were converged on r²SCAN+rVV10's own forces, to 0.03 eV/Å unless a doubt says otherwise, by our optimiser, in which a learned potential only chooses the next point. Each energy is then a single point with a search for lower electronic states, magnetic ones included. The values in HSE06-D3(BJ), rev-vdW-DF2, RPBE and ωB97M-V are such single points on r²SCAN+rVV10's structures, and not those methods' own minima or saddles. RPBE has no dispersion term, so can put a state that dispersion binds, as it does a large adsorbed molecule, far too high.", "search": "Each changed surface was searched with the potential PET-MAD-S 1.6, learned from r²SCAN without spin, with D3(BJ) added, in 144 to 480 relaxations from random starts, short hot dynamics, ligands placed anew and hops of anions. Only forms in which every ligand is whole and bonded to the reacting atom, and no other metal atom has moved by over 1.6 Å, were counted. Those counts include a deeper search, from new starts and with more moves of anions, for the surface with 2 NMe₂ on its Al atom and 2 F fewer and the surface without its Al atom and 3 F. The vacancy was also searched without the limit on moves. Molecules' shapes and spins were searched with the learned potential OrbMol-v2. DFT relaxed the lowest one or few of each, and its own lowest is given. A lower form may exist.", "crystal": "The bulk crystal is AlF₃ in the space group R-3c, relaxed in r²SCAN+rVV10, with a 5×5×5 mesh of k-points."}, "known_errors": ["This sort missed our check against the temperatures at which chlorosilanes and TiCl₄ begin to etch fluoride powders, which tests only an order. Over 17 cases, the energy of an atom's whole removal from one flat face in r²SCAN+rVV10 put 28 of 38 like pairs (74%) in the measured order, where the mark was 75% and chance gives 50%. Those cases rest on seven slabs, and no other ligand or sort of surface was tested.", "A search with twice the effort and another seed led DFT to a form of one of the changed surfaces over 0.1 eV lower in 11 of 46 repeated cases (by up to 1.33 eV). Those repeats were made without any deeper search. On halides, slabs with 1.5 to 2.1 times the atoms changed 12 cases' energies by 0.076 eV on average (2.1% of their mean size), and by at most 0.22. VASP, on the same structures and where it found the same total moments, changed 26 cases' energies by 0.035 eV on average (1.3% of their mean size), and by at most 0.18. A finer k-mesh changed 24 cases' energies by 0.007 eV on average (0.2% of their mean size), and by at most 0.08.", "With two or more ligands on the atom, one search alone can miss a far lower form. ", "Molecules and crystals passed our check of the changes between like cases, against measured or tabulated enthalpies, which include the vibrations that these energies lack. r²SCAN+rVV10's mean errors, with their shares of the enthalpies' mean size, were 0.17 eV (5%) for 19 sublimations of halides, 0.10 eV (9%) for 13 gaseous dimers and adducts, 0.31 eV (33%) for 9 gas reactions that each exchange two to four F for Cl (half of it from InF₃ alone) and 0.33 eV (35%) for 4 reactions that form gaseous acetylacetonates. In the first two groups its values mostly lie above the enthalpies. On r²SCAN+rVV10's structures the four shares were 4, 8, 50 and 52% in HSE06-D3(BJ); 11, 10, 39 and 46% in rev-vdW-DF2; 43, 42, 41 and 53% in RPBE; 4, 5, 35 and 24% in ωB97M-V.", "Energies are electronic ones, extrapolated to no smearing, with no zero-point, thermal or entropy terms and no spin–orbit coupling. They hold for this slab and coverage, and the slab's size wasn't varied for this case.", "These are differences between minima. No barrier was calculated, nor any decomposition of the ligands, and each gas is the one written molecule, though some would condense or form larger ones."], "values": [{"quantity": "energy to take up the last ligand from its acid", "definition": "[the surface with 1 NMe₂ on its Al atom and 1 F fewer] + HNMe₂ → [the surface with 2 NMe₂ on its Al atom and 2 F fewer] + HF", "eV": {"r²SCAN+rVV10": 0.99, "HSE06-D3(BJ)": 0.98, "rev-vdW-DF2": 0.96, "RPBE": 1.69, "ωB97M-V": 0.89}, "agreement": "The 4 methods with dispersion agree on the sign, and span 0.10 eV, or 10% of r²SCAN+rVV10's value. RPBE, without dispersion, has the same sign as r²SCAN+rVV10."}, {"quantity": "energy for the atom to leave with its ligands", "definition": "[the surface with 2 NMe₂ on its Al atom and 2 F fewer] → [the surface without its Al atom and 3 F] + AlF(NMe₂)₂", "eV": {"r²SCAN+rVV10": 4.63, "HSE06-D3(BJ)": 4.17, "rev-vdW-DF2": 3.86, "RPBE": 1.47, "ωB97M-V": 4.52}, "agreement": "The 4 methods with dispersion agree on the sign, and span 0.77 eV, or 17% of r²SCAN+rVV10's value. RPBE, without dispersion, has the same sign as r²SCAN+rVV10."}, {"quantity": "energy for the atom to leave as its plain halide", "definition": "[the starting surface] → [the surface without its Al atom and 3 F] + AlF₃", "eV": {"r²SCAN+rVV10": 4.28, "HSE06-D3(BJ)": 3.91, "rev-vdW-DF2": 3.52, "RPBE": 2.24, "ωB97M-V": 4.06}, "agreement": "The 4 methods with dispersion agree on the sign, and span 0.76 eV, or 18% of r²SCAN+rVV10's value. RPBE, without dispersion, has the same sign as r²SCAN+rVV10."}, {"quantity": "energy of the whole removal from this site", "definition": "[the starting surface] + 2 HNMe₂ → [the surface without its Al atom and 3 F] + AlF(NMe₂)₂ + 2 HF", "eV": {"r²SCAN+rVV10": 6.29, "HSE06-D3(BJ)": 5.79, "rev-vdW-DF2": 5.43, "RPBE": 4.34, "ωB97M-V": 6.01}, "agreement": "The 4 methods with dispersion agree on the sign, and span 0.86 eV, or 14% of r²SCAN+rVV10's value. RPBE, without dispersion, has the same sign as r²SCAN+rVV10."}, {"quantity": "energy of the vacancy's healing", "definition": "[the surface without its Al atom and 3 F] → [the surface without its Al atom and 3 F, with its other metal atoms free to change sites]", "eV": {"HSE06-D3(BJ)": -0.85, "rev-vdW-DF2": -0.84, "RPBE": -0.67, "ωB97M-V": -0.92}}, {"quantity": "energy of the whole removal from the bulk crystal", "definition": "[one Al atom's share of the bulk crystal] + 2 HNMe₂ → AlF(NMe₂)₂ + 2 HF", "eV": {"r²SCAN+rVV10": 5.44, "HSE06-D3(BJ)": 5.02, "rev-vdW-DF2": 4.74, "RPBE": 3.92, "ωB97M-V": 5.21}, "agreement": "The 4 methods with dispersion agree on the sign, and span 0.70 eV, or 13% of r²SCAN+rVV10's value. RPBE, without dispersion, has the same sign as r²SCAN+rVV10."}, {"quantity": "dimerisation energy of the product", "definition": "2 AlF(NMe₂)₂ → (AlF(NMe₂)₂)₂", "eV": {"r²SCAN+rVV10": -2.74, "HSE06-D3(BJ)": -2.65, "rev-vdW-DF2": -2.45, "RPBE": -1.69, "ωB97M-V": -2.69}, "agreement": "The 4 methods with dispersion agree on the sign, and span 0.29 eV, or 11% of r²SCAN+rVV10's value. RPBE, without dispersion, has the same sign as r²SCAN+rVV10."}, {"quantity": "energy to take up the last ligand from another reagent", "definition": "[the surface with 1 NMe₂ on its Al atom and 1 F fewer] + Ga(NMe₂)₃ → [the surface with 2 NMe₂ on its Al atom and 2 F fewer] + GaF(NMe₂)₂", "eV": {"r²SCAN+rVV10": 0.26, "HSE06-D3(BJ)": 0.3, "rev-vdW-DF2": 0.27, "RPBE": 0.78, "ωB97M-V": 0.19}, "agreement": "The 4 methods with dispersion agree on the sign, and span 0.11 eV, or 42% of r²SCAN+rVV10's value. RPBE, without dispersion, has the same sign as r²SCAN+rVV10."}, {"quantity": "energy of the whole removal from this site by that reagent", "definition": "[the starting surface] + 2 Ga(NMe₂)₃ → [the surface without its Al atom and 3 F] + AlF(NMe₂)₂ + 2 GaF(NMe₂)₂", "eV": {"r²SCAN+rVV10": 4.82, "HSE06-D3(BJ)": 4.42, "rev-vdW-DF2": 4.05, "RPBE": 2.52, "ωB97M-V": 4.61}, "agreement": "The 4 methods with dispersion agree on the sign, and span 0.77 eV, or 16% of r²SCAN+rVV10's value. RPBE, without dispersion, has the same sign as r²SCAN+rVV10."}], "notes": ["In the search for the surface with 2 NMe₂ on its Al atom and 2 F fewer, the learned potential met a form 0.18 eV below its own lowest, in which a ligand was no longer bonded to the reacting atom, and which DFT didn't calculate. That form was passed over, so the state may be metastable.", "The energies of leaving and removal are to the vacancy at the atom's own site. Adding the energy of healing gives them once its neighbours have moved."], "states": {"about": "All of these are r²SCAN+rVV10's, unless a key names another method. An atom's number is its place in the cell, and a bonded neighbour is any atom within about 1.3 times the sum of the covalent radii. A slab's gap and edges are those of the whole thin slab at its k-points, surface states and underside included, so they aren't the material's own. Where a molecule has no bound empty level, its LUMO is a state of its box. The dipole is the whole cell's, and is positive where its positive end is on top. Numbers differ from state to state. Positions are those of the reacting atom, its ligands and their bonded neighbours, or of the atoms around a vacancy, with the vacuum along +z.", "each": [{"state": "the starting surface", "formula": "Al₃₂F₉₆", "bonded_neighbours_Å": {"Al32": "F117 1.64, F90 1.76, F87 1.79, F86 1.81, F102 1.83"}, "bonds_that_tie_it_to_the_surface_Å": {"Al32": [1.76, 1.79, 1.81, 1.83]}, "bader_charges_e": {"Al32": 2.65}, "gap_eV": {"r²SCAN+rVV10": 7.12, "HSE06-D3(BJ)": 8.54}, "band_edges_from_the_vacuum_eV": {"r²SCAN+rVV10": {"highest_filled": -10.54, "lowest_empty": -3.43}, "HSE06-D3(BJ)": {"highest_filled": -11.74, "lowest_empty": -3.2}}, "dipole_e_Å": 0.0, "positions_Å": "Al32 2.21 5.83 14.37; F86 1.20 7.26 14.83; F87 0.74 5.15 13.60; F90 2.78 6.72 12.96; F102 3.07 4.34 13.75; F117 3.17 5.92 15.69"}, {"state": "the surface with 1 NMe₂ on its Al atom and 1 F fewer", "formula": "Al₃₂C₂H₆NF₉₅", "other_starts_relaxed_by_dft_lie_higher_by_eV": [0.25, 0.34, 0.64], "bonded_neighbours_Å": {"Al32": "F116 1.67, F89 1.76, F86 1.85, F101 1.86, N128 1.96"}, "bonds_that_tie_it_to_the_surface_Å": {"Al32": [1.76, 1.85, 1.86]}, "ligands'_bonds_to_metal_atoms_Å": ["NMe₂: N128–Al30 1.96, N128–Al32 1.96"], "rise_from_its_starting_place_Å": 0.0, "bader_charges_e": {"Al32": 2.61, "N128": -1.51, "sum over the ligands": -0.76}, "gap_eV": {"r²SCAN+rVV10": 5.7, "HSE06-D3(BJ)": 6.73}, "dipole_e_Å": 0.5}, {"state": "the surface with 2 NMe₂ on its Al atom and 2 F fewer", "formula": "Al₃₂C₄H₁₂N₂F₉₄", "other_starts_relaxed_by_dft_lie_higher_by_eV": [0.04, 0.39, 0.51], "bonded_neighbours_Å": {"Al32": "F115 1.71, F90 1.87, F102 1.89, F87 1.90, N136 2.04, N127 2.18"}, "bonds_that_tie_it_to_the_surface_Å": {"Al32": [1.87, 1.89, 1.9]}, "ligands'_bonds_to_metal_atoms_Å": ["NMe₂: N127–Al24 1.91, N127–Al32 2.18", "NMe₂: N136–Al30 2.01, N136–Al32 2.04"], "rise_from_its_starting_place_Å": 0.04, "bader_charges_e": {"Al32": 2.6, "N127": -1.5, "N136": -1.47, "sum over the ligands": -1.54}, "gap_eV": {"r²SCAN+rVV10": 5.32, "HSE06-D3(BJ)": 6.3}, "band_edges_from_the_vacuum_eV": {"r²SCAN+rVV10": {"highest_filled": -7.52, "lowest_empty": -2.2}, "HSE06-D3(BJ)": {"highest_filled": -8.23, "lowest_empty": -1.93}}, "dipole_e_Å": 0.97, "positions_Å": "Al24 3.93 3.05 14.21; Al30 0.29 8.53 14.48; Al32 2.51 5.65 14.40; F87 0.87 5.11 13.61; F90 2.71 6.76 12.91; F102 3.18 4.35 13.20; F115 4.07 6.10 14.94; N127 2.86 3.85 15.58; C128 3.61 4.05 16.85; C129 1.70 2.98 15.86; H130 4.48 4.67 16.67; H131 3.92 3.09 17.27; H132 2.97 4.54 17.59; H133 1.11 2.83 14.95; H134 1.04 3.43 16.60; H135 2.01 2.00 16.25; N136 1.43 7.11 15.33; C137 2.35 7.96 16.16; C138 0.59 6.35 16.31; H139 3.06 8.48 15.52; H140 2.92 7.35 16.86; H141 1.78 8.70 16.74; H142 0.09 7.01 17.01; H143 1.22 5.66 16.88; H144 -0.17 5.77 15.78"}, {"state": "HNMe₂", "formula": "C₂H₇N", "bonded_neighbours_Å": {"H1": "N2 1.01"}, "bader_charges_e": {"H1": 0.34, "N2": -1.03}}, {"state": "HF", "formula": "HF", "bonded_neighbours_Å": {"H1": "F2 0.92"}, "bader_charges_e": {"H1": 0.72, "F2": -0.72}}, {"state": "the surface without its Al atom and 3 F", "formula": "Al₃₁F₉₃", "other_starts_relaxed_by_dft_lie_higher_by_eV": [0.06, 0.1, 0.26, 0.53], "bonded_neighbours_Å": {"F113": "Al21 1.68", "F85": "Al16 1.67", "Al21": "F113 1.68, F88 1.82, F90 1.83, F87 1.83, F101 1.85, F89 1.87", "Al30": "F112 1.61, F73 1.71, F83 1.71, F108 1.75", "Al24": "F116 1.61, F106 1.71, F98 1.71, F104 1.71"}, "gap_eV": {"r²SCAN+rVV10": 6.67, "HSE06-D3(BJ)": 8.06}, "dipole_e_Å": 0.44, "positions_Å": "Al21 15.94 7.26 12.10; Al24 15.96 2.72 14.42; Al30 12.26 8.63 14.19; F85 12.39 5.20 13.55; F113 14.55 6.82 12.94"}, {"state": "AlF(NMe₂)₂", "formula": "AlC₄H₁₂N₂F", "bonded_neighbours_Å": {"Al1": "F2 1.65, N3 1.76, N12 1.76"}, "bader_charges_e": {"Al1": 2.5, "F2": -0.89, "N3": -1.53, "N12": -1.53}, "homo_lumo_gap_eV": {"r²SCAN+rVV10": 4.43, "HSE06-D3(BJ)": 5.03}, "positions_Å": "Al1 8.96 8.54 8.85; F2 7.75 7.78 9.67; N3 8.49 9.85 7.76; C4 9.37 10.85 7.19; C5 7.11 10.04 7.35; H6 9.02 11.86 7.44; H7 9.41 10.78 6.10; H8 10.39 10.75 7.58; H9 6.75 11.03 7.64; H10 6.47 9.29 7.81; H11 7.01 9.95 6.26; N12 10.61 7.98 9.15; C13 10.92 7.12 10.28; C14 11.77 8.26 8.35; H15 10.03 6.89 10.86; H16 11.65 7.59 10.95; H17 11.35 6.16 9.94; H18 12.25 7.33 8.01; H19 12.53 8.83 8.91; H20 11.51 8.83 7.46"}, {"state": "AlF₃", "formula": "AlF₃", "bonded_neighbours_Å": {"Al1": "F4 1.63, F3 1.63, F2 1.63"}, "bader_charges_e": {"Al1": 2.6, "F4": -0.87}}, {"state": "the surface without its Al atom and 3 F, with its other metal atoms free to change sites", "formula": "Al₃₁F₉₃", "other_starts_relaxed_by_dft_lie_higher_by_eV": [0.0, 0.1], "bonded_neighbours_Å": {"F88": "Al30 1.76, Al21 1.79", "F85": "Al16 1.80, Al30 1.84", "Al30": "F113 1.63, F88 1.76, F73 1.78, F85 1.84, F83 1.87", "F100": "Al24 1.64", "Al27": "F111 1.62, F108 1.68, F109 1.72, F107 1.72"}, "gap_eV": {"r²SCAN+rVV10": 6.77, "HSE06-D3(BJ)": 8.18}, "dipole_e_Å": 0.13}, {"state": "(AlF(NMe₂)₂)₂", "formula": "Al₂C₈H₂₄N₄F₂", "other_starts_relaxed_by_dft_lie_higher_by_eV": [0.06], "bonded_neighbours_Å": {"Al1": "F2 1.67, N3 1.78, N23 1.94, N12 1.94", "Al21": "F22 1.67, N32 1.78, N12 1.95, N23 1.95"}, "bader_charges_e": {"Al1": 2.53, "Al21": 2.53, "F22": -0.89, "N32": -1.5}}, {"state": "Ga(NMe₂)₃", "formula": "GaC₆H₁₈N₃", "bonded_neighbours_Å": {"Ga1": "N11 1.81, N20 1.81, N2 1.81"}, "bader_charges_e": {"Ga1": 1.65, "N20": -1.27}}, {"state": "GaF(NMe₂)₂", "formula": "GaC₄H₁₂N₂F", "bonded_neighbours_Å": {"Ga1": "F2 1.76, N3 1.79, N12 1.79"}, "bader_charges_e": {"Ga1": 1.75, "F2": -0.75, "N12": -1.28}}]}, "run_times": ["r²SCAN+rVV10 relaxation in our DFT code, with the learned potential PET-MAD choosing the steps, 17 runs (124 to 144 atoms): 43 to 246 s each on 16 vCPUs (AMD EPYC, Intel Xeon).", "r²SCAN+rVV10 single point in our DFT code, with a search for lower electronic states, 17 runs (124 to 144 atoms): 50 to 236 s each on 16 vCPUs (AMD EPYC, AMD EPYC 9755, Intel Xeon, Intel Xeon 6975P-C).", "search for low forms with the learned potential PET-MAD and D3(BJ), 7 runs (124 to 144 atoms): 1,479 to 3,736 s each on 16 vCPUs (AMD EPYC, Intel Xeon).", "search for low forms with the learned potential PET-MAD and D3(BJ) (128 atoms): 2,065 s on 32 vCPUs (Intel Xeon).", "rev-vdW-DF2 single point in our DFT code, with a search for lower electronic states, 5 runs (124 to 144 atoms): 34 to 158 s each on 16 vCPUs (AMD EPYC, Intel Xeon, Intel Xeon Platinum 8259CL, Intel Xeon Platinum 8488C).", "RPBE single point in our DFT code, with a search for lower electronic states, 5 runs (124 to 144 atoms): 24 to 78 s each on 16 vCPUs (AMD EPYC, AMD EPYC 9755, Intel Xeon, Intel Xeon 6975P-C).", "HSE06-D3(BJ) single point in our DFT code, with a search for lower electronic states, 3 runs (124 to 128 atoms): 11 s each on one H200.", "ωB97M-V single point in our DFT code, with a search for lower electronic states, 3 runs (124 to 128 atoms): 23 to 42 s each on one H200.", "HSE06-D3(BJ) single point in our DFT code, with a search for lower electronic states, 2 runs (136 to 144 atoms): 15 to 20 s each on one H100.", "ωB97M-V single point in our DFT code, with a search for lower electronic states, 2 runs (136 to 144 atoms): 30 to 31 s each on one H100.", "search for a molecule's low forms with the learned potential OrbMol-v2, 7 runs (2 to 39 atoms): 16 to 147 s each on 8 vCPUs (AMD EPYC, Intel Xeon).", "r²SCAN+rVV10 relaxation of a molecule in our DFT code, with the learned potential OrbMol-v2 choosing the steps, 8 runs (2 to 40 atoms): 12 to 54 s each on 16 vCPUs (AMD EPYC).", "r²SCAN+rVV10 single point of a molecule in our DFT code, with a search for lower electronic states, 3 runs (2 to 10 atoms): 29 to 39 s each on 8 vCPUs (AMD EPYC).", "rev-vdW-DF2 single point of a molecule in our DFT code, with a search for lower electronic states, 4 runs (2 to 20 atoms): 18 to 30 s each on 8 vCPUs (AMD EPYC).", "RPBE single point of a molecule in our DFT code, with a search for lower electronic states, 4 runs (2 to 20 atoms): 9 to 17 s each on 8 vCPUs (AMD EPYC).", "HSE06-D3(BJ) single point of a molecule in our DFT code, with a search for lower electronic states, 3 runs (2 to 10 atoms): 19 to 29 s each on 8 vCPUs (AMD EPYC).", "ωB97M-V single point of a molecule in our DFT code, with a search for lower electronic states, 3 runs (2 to 10 atoms): 63 to 83 s each on 8 vCPUs (AMD EPYC).", "a run of our DFT code that needed more memory (20 atoms): 30 s on 8 vCPUs (AMD EPYC).", "r²SCAN+rVV10 single point of a molecule in our DFT code, with a search for lower electronic states, 5 runs (20 to 40 atoms): 36 to 97 s each on 16 vCPUs (AMD EPYC, Intel Xeon).", "HSE06-D3(BJ) single point of a molecule in our DFT code, with a search for lower electronic states (20 atoms): 99 s on 16 vCPUs (Intel Xeon).", "ωB97M-V single point of a molecule in our DFT code, with a search for lower electronic states, 3 runs (20 to 28 atoms): 17 to 29 s each on one H200.", "rev-vdW-DF2 single point of a molecule in our DFT code, with a search for lower electronic states, 3 runs (20 to 40 atoms): 24 to 41 s each on 16 vCPUs (AMD EPYC).", "RPBE single point of a molecule in our DFT code, with a search for lower electronic states, 3 runs (20 to 40 atoms): 15 to 30 s each on 16 vCPUs (AMD EPYC).", "HSE06-D3(BJ) single point of a molecule in our DFT code, with a search for lower electronic states, 3 runs (20 to 40 atoms): 13 to 17 s each on one H200.", "a run of our DFT code that needed more memory (40 atoms): 242 s on 16 vCPUs (AMD EPYC 9755).", "ωB97M-V single point of a molecule in our DFT code, with a search for lower electronic states (40 atoms): 254 s on 32 vCPUs (Intel Xeon).", "r²SCAN+rVV10 single point of the bulk crystal in our DFT code, with a search for lower electronic states (8 atoms): 4 s on 16 vCPUs (AMD EPYC).", "rev-vdW-DF2 single point of the bulk crystal in our DFT code, with a search for lower electronic states (8 atoms): 4 s on 16 vCPUs (AMD EPYC).", "RPBE single point of the bulk crystal in our DFT code, with a search for lower electronic states (8 atoms): 3 s on 16 vCPUs (AMD EPYC).", "HSE06-D3(BJ) single point of the bulk crystal in our DFT code, with a search for lower electronic states (8 atoms): 42 s on 16 vCPUs (AMD EPYC).", "ωB97M-V single point of the bulk crystal in our DFT code, with a search for lower electronic states (8 atoms): 23 s on one H200."]}